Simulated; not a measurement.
{"formula": "C5H8Cu2N4", "space_group": "Pna2_1", "property": "Bader charges", "method": {"name": "r²SCAN+rVV10, with Bader's analysis of the density", "program": "our DFT code", "known_error": "In our tests on over 100 crystals, our DFT code's and VASP's mean charges of an element differed by 0.01 e in the median, and by about 0.3 e at most, in perchlorates, where our DFT code's match a calculation with all the electrons."}, "notes": ["Sites are numbered by element in the order of the structure's list, and are given only where an element's atoms differ by 0.05 e or more.", "A Bader charge is not an oxidation state: in a salt it's usually smaller, and in an alloy it also counts how the atoms share the space.", "Our own script averages the atoms' charges, and gives any maximum of the density on a bond between two like atoms of a non-metal or metalloid to those atoms.", "The remaining notes are on the crystal's structure and ground state.", "The gap in r²SCAN+rVV10 is typically 20 to 30% too narrow, by our tests."], "caution": "The crystal's structure or ground state is in some doubt; see the notes after the results.", "structure": {"cell": {"a": 13.246, "b": 7.138, "c": 8.175}, "sites": [["Cu", "4a", 0.0589, 0.1521, 0], ["Cu", "4a", 0.0731, 0.6446, 0.3868], ["C", "4a", 0.0095, 0.4294, 0.0723], ["C", "4a", 0.0176, 0.9125, 0.3065], ["C", "4a", 0.1676, 0.6976, 0.8579], ["C", "4a", 0.1818, 0.1865, 0.538], ["C", "4a", 0.2119, 0.6681, 0.4284], ["N", "4a", 0.037, 1.004, 0.1917], ["N", "4a", 0.0393, 0.5104, 0.1873], ["N", "4a", 0.202, 0.1737, 0.9602], ["N", "4a", 0.2106, 0.7432, 0.0211], ["H", "4a", 0.0899, 0.746, 0.853], ["H", "4a", 0.1387, 0.253, 0.4405], ["H", "4a", 0.1539, 0.2304, 0.6568], ["H", "4a", 0.1704, 0.5464, 0.8416], ["H", "4a", 0.177, 0.0349, 0.5261], ["H", "4a", 0.1672, 0.6801, 0.11], ["H", "4a", 0.2129, 0.7674, 0.7652], ["H", "4a", 0.2041, 0.8852, 0.0389]], "relaxed_in": "r²SCAN+rVV10", "starting_structure": "a measured one from the Crystallography Open Database"}, "values": {"mean_charges_e": {"Cu": 0.74, "C": 0.53, "N": -1.39, "H": 0.18}, "charges_of_unlike_sites_e": {"Cu1": 0.77, "Cu2": 0.71, "C1": 0.7, "C2": 0.7, "C3": 0.26, "C4": 0.25, "C5": 0.74, "N1": -1.47, "N2": -1.47, "N3": -1.52, "N4": -1.1, "H1": 0.1, "H2": 0.08, "H3": 0.09, "H4": 0.07, "H5": 0.08, "H6": 0.47, "H7": 0.07, "H8": 0.47}, "mean_basin_volumes_Å3": {"Cu": 12.7, "C": 10.9, "N": 17.0, "H": 5.6}}, "ground_state": {"method": "r²SCAN+rVV10", "program": "our DFT code", "energy_above_hull_meV_per_atom": 208, "magnetic_order": "none"}, "notes_on_the_results": {"notes": ["The remaining notes are on the crystal's structure and ground state.", "Its volume ends 6% smaller than in the measured structure from which it began."]}, "run_times": {"this_property": ["Our DFT code, r²SCAN+rVV10 single point with Bader charges (76 atoms, 48 k-points): 67 s on 16 vCPUs (AMD EPYC)."]}}